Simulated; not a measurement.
{"formula": "Zr2ON2", "space_group": "P1", "property": "relaxed structure and formation energy", "method": {"name": "r²SCAN", "program": "dft", "known_error": "On compounds other than oxides and halides in our tests, it missed measured formation enthalpies by 0.06 eV per atom and volumes by 1.6% on average. Its competing phases and elements may have used any of our builds. Put on one zero, their energies agreed within 0.13 meV per atom in nine of ten, but about one magnetic run in fifty ended in another state."}, "notes": ["A learned potential took the relaxation's first steps, and DFT finished it. No distortion of lower symmetry was looked for, except any that an order of spins or orbitals brings, so the crystal may be unstable against one.", "The hull is built from a list of measured and predicted phases of these elements, in the same method. Most of those were relaxed by a learned potential and then loosely by DFT, which in a few left the potential's cell as it was.", "In our tests the cohesive energies of 22 transition metals missed by 0.4 eV per atom on average, and a compound carries its elements' errors in proportion.", "A label such as Zr1 counts that element's sites, in the structure's order.", "The formation energy is relative to ω-Zr (lower in r²SCAN than its usual form), O₂ molecules and N₂ molecules.", "The gap in r²SCAN is typically 20 to 30% too narrow, by our tests."], "structure": {"cell": {"a": 8.774, "b": 8.79, "c": 8.79, "alpha": 109.49, "beta": 109.56, "gamma": 109.32}, "sites": [["Zr", "1a", 0, 0, 0], ["Zr", "1a", 0.0025, 0.5022, 0.5137], ["Zr", "1a", 0.0417, 0.324, 0.8], ["Zr", "1a", 0.2159, 0.0271, 0.7511], ["Zr", "1a", 0.2484, 0.782, 0.0385], ["Zr", "1a", 0.258, 0.2833, 0.5302], ["Zr", "1a", 0.2815, 0.5247, 0.3217], ["Zr", "1a", 0.4671, 0.2354, 0.2854], ["Zr", "1a", 0.4917, 0.0663, 0.5678], ["Zr", "1a", 0.5105, 0.5718, 0.0826], ["Zr", "1a", 0.5362, 0.8156, 0.787], ["Zr", "1a", 0.7202, 0.0344, 0.2576], ["Zr", "1a", 0.7394, 0.2707, 0.0391], ["Zr", "1a", 0.7659, 0.7898, 0.5506], ["Zr", "1a", 0.7795, 0.5301, 0.8198], ["Zr", "1a", 0.9617, 0.7491, 0.2928], ["O", "1a", 0.025, 0.5202, 0.2633], ["O", "1a", 0.0266, 0.7916, 0.0854], ["O", "1a", 0.2931, 0.3166, 0.8093], ["O", "1a", 0.4776, 0.7675, 0.9932], ["O", "1a", 0.512, 0.8105, 0.5264], ["O", "1a", 0.5237, 0.5113, 0.3015], ["O", "1a", 0.7878, 0.2691, 0.8032], ["O", "1a", 0.9792, 0.2338, 0.5079], ["N", "1a", 0.0085, 0.5496, 0.7669], ["N", "1a", 0.2084, 0.2526, 0.2672], ["N", "1a", 0.2145, 0.0091, 0.4888], ["N", "1a", 0.2411, 0.5403, 0.0731], ["N", "1a", 0.2613, 0.0147, 0.0034], ["N", "1a", 0.2824, 0.5548, 0.5858], ["N", "1a", 0.4814, 0.0418, 0.8083], ["N", "1a", 0.4887, 0.0023, 0.3095], ["N", "1a", 0.523, 0.3221, 0.574], ["N", "1a", 0.7036, 0.5069, 0.0255], ["N", "1a", 0.7208, 0.2982, 0.2812], ["N", "1a", 0.7411, 0.7366, 0.7665], ["N", "1a", 0.7591, 0.8243, 0.3109], ["N", "1a", 0.7945, 0.0529, 0.0545], ["N", "1a", 0.9764, 0.0554, 0.7761], ["N", "1a", 0.9903, 0.7478, 0.5482]], "relaxed_in": "r²SCAN", "before_relaxation": {"source": "a calculated one from the Materials Project", "space_group": "P1", "cell": {"a": 8.778, "b": 8.793, "c": 8.794, "alpha": 109.48, "beta": 109.55, "gamma": 109.33}, "sites": [["Zr", "1a", 0, 0, 0], ["Zr", "1a", 0.0026, 0.5021, 0.5137], ["Zr", "1a", 0.0418, 0.324, 0.8001], ["Zr", "1a", 0.2158, 0.027, 0.7513], ["Zr", "1a", 0.2485, 0.782, 0.0388], ["Zr", "1a", 0.2579, 0.2831, 0.5303], ["Zr", "1a", 0.2815, 0.5246, 0.3218], ["Zr", "1a", 0.4672, 0.2354, 0.2856], ["Zr", "1a", 0.4918, 0.0663, 0.568], ["Zr", "1a", 0.5106, 0.5718, 0.0826], ["Zr", "1a", 0.5363, 0.8156, 0.7871], ["Zr", "1a", 0.7202, 0.0345, 0.2576], ["Zr", "1a", 0.7395, 0.2709, 0.0391], ["Zr", "1a", 0.7657, 0.7899, 0.5505], ["Zr", "1a", 0.7796, 0.5303, 0.8198], ["Zr", "1a", 0.9617, 0.749, 0.2928], ["O", "1a", 0.0252, 0.5203, 0.2636], ["O", "1a", 0.0267, 0.7916, 0.0855], ["O", "1a", 0.2931, 0.3166, 0.8094], ["O", "1a", 0.4777, 0.7678, 0.9933], ["O", "1a", 0.5121, 0.8106, 0.5266], ["O", "1a", 0.5236, 0.5112, 0.3015], ["O", "1a", 0.7879, 0.2691, 0.8031], ["O", "1a", 0.9792, 0.2338, 0.5078], ["N", "1a", 0.0088, 0.5497, 0.767], ["N", "1a", 0.2083, 0.2523, 0.2673], ["N", "1a", 0.2145, 0.009, 0.489], ["N", "1a", 0.2412, 0.5403, 0.0732], ["N", "1a", 0.2613, 0.0147, 0.0035], ["N", "1a", 0.2826, 0.5547, 0.586], ["N", "1a", 0.4815, 0.0419, 0.8086], ["N", "1a", 0.4888, 0.0025, 0.3096], ["N", "1a", 0.523, 0.3221, 0.5742], ["N", "1a", 0.7038, 0.507, 0.0256], ["N", "1a", 0.7207, 0.2982, 0.2811], ["N", "1a", 0.7412, 0.7366, 0.7665], ["N", "1a", 0.7591, 0.8243, 0.3108], ["N", "1a", 0.7946, 0.0529, 0.0545], ["N", "1a", 0.9764, 0.0553, 0.776], ["N", "1a", 0.9901, 0.7476, 0.5481]]}}, "values": {"formation_energy_eV_per_atom": -2.401, "energy_above_hull_meV_per_atom": 0, "cohesive_energy_eV_per_atom": 7.16, "band_gap_eV": 2.11, "gap_is_direct": false, "least_direct_gap_eV": 2.23, "density_g_per_cm3": 5.76, "volume_Å3_per_atom": 13.05, "magnetic_order": "none", "dimensions_of_bonding": 3, "is_polar": true, "nearest_neighbours_Å": {"Zr–N": 2.09, "Zr–O": 2.12}, "neighbours": {"Zr1, Zr4 and Zr8": "5 N at 2.12 to 2.28 Å and 1 O at 2.23 to 2.25 Å", "Zr2, Zr6, Zr9, Zr13, Zr14 and Zr15": "4 N at 2.10 to 2.23 Å and 2 O at 2.23 to 2.33 Å", "Zr3, Zr7 and Zr10": "3 N at 2.09 to 2.26 Å and 3 O at 2.12 to 2.23 Å", "Zr5, Zr11 and Zr12": "4 N at 2.13 to 2.26 Å and 2 O at 2.13 to 2.28 Å", "Zr16": "4 N at 2.13 to 2.26 Å and 2 O at 2.19 and 2.22 Å", "O1, O2, O3, O4, O5, O6, O7 and O8": "4 Zr at 2.12 to 2.33 Å", "N1, N2, N3, N4, N5, N6, N7, N8, N11, N12, N14 and N15": "4 Zr at 2.09 to 2.28 Å", "N9, N13 and N16": "4 Zr at 2.11 to 2.21 Å", "N10": "4 Zr at 2.11 to 2.26 Å"}, "shortest_distances_of_other_pairs_Å": {"Zr–Zr": 3.23}, "lowest_mixture_of_other_formulas": [{"formula": "Zr3O3N2", "space_group": "Cm", "share_of_atoms": 0.533, "formation_energy_eV_per_atom": -2.903, "structure_is_from": "the Materials Project"}, {"formula": "Zr3N4", "space_group": "Pnma", "share_of_atoms": 0.467, "formation_energy_eV_per_atom": -1.806, "structure_is_from": "the Materials Project"}], "energy_above_that_mixture_meV_per_atom": -10}, "notes_on_the_results": {"notes": ["Through its 1 to 3 O and 3 to 5 N, each Zr shares edges with 6 Zr, and corners with 6 Zr (Zr–N/O–Zr 123 to 129°).", "Another structure of this formula, one from the Materials Project in space group P1 too, lies 3 meV per atom below the crystal, which counts as a tie, and has nearly the same volume.", "No moments survive from a start with parallel spins.", "The band gap is indirect, from a point near k = (0.26, 0.35, −0.33) to Γ. The least direct gap lies at Γ. Here k is in the reciprocal axes of the conventional cell."]}, "run_times": {"relaxation_and_ground_state": ["The learned potential PET-MAD, first guess at the structure, which DFT may not use (40 atoms): 20 s on 4 vCPUs (AMD EPYC).", "r²SCAN single point, 2 runs (40 atoms): 29 s (3×3×3 k-mesh, spin-polarised) and 47 s (96 k-points) on 16 vCPUs (AMD EPYC).", "r²SCAN relaxation (40 atoms, 3×3×3 k-mesh, 6 steps): 31 s on 16 vCPUs (AMD EPYC).", "r²SCAN single point with band energies, 3 runs (40 atoms, 3×3×3 k-mesh): from 23 s (bands at 22 k-points) to 59 s (bands at 120 k-points) on 16 vCPUs (AMD EPYC), summing to 1.8 min.", "Together these used 58 vCPU-minutes."]}}